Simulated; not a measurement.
{"material": "CaSi on H-terminated diamond(001)", "family": "contacts to diamond", "design": {"semiconductor": "diamond", "face": "(001)", "contact": "CaSi", "termination": "H"}, "name": "CaSi on H-terminated diamond(001)", "semiconductor": "diamond", "semiconductor_face": "(001)", "contact": "CaSi", "contact_structure": "CrB type", "contact_space_group": "Cmcm", "spin": "none, so any magnetic order is left out", "terminating_element": "H", "segregated_element": null, "method": "Periodic cells of alternating semiconductor and contact, each with two interfaces and its own orientation of the contact, which takes the strain. The learned potential PET-MAD chose each cell's endings and arrangement. Our DFT code then relaxed all but the semiconductor's middle in r²SCAN (PAW, 480 eV). A barrier joins r²SCAN's Fermi level to the bulk's HSE06 band edges through the electrostatic potential in that middle, with spin–orbit coupling in the valence edge. It and the interface energy are means of the cell's two interfaces. The interface energy is against the bulk semiconductor and the strained contact, whose strain energy is the learned potential's, at the chemical potentials given, which are in the middle of any range that is left free, and against the pure element for any added atoms. That with no reservoir has each cell at the potentials that favour it least, of those that the two crystals allow. A relaxation has settled once its forces are under 0.12 eV/Å and the next step promises under 0.03 eV, or once they are under 0.35 eV/Å and two steps have gained under 0.03 eV.", "check_against_measurements": {"summary": "This method failed its comparison with measurements on such contacts. Against published hole barriers of 38 contacts on bare or terminated diamond, it was 0.62 eV off (root mean square), and 0.31 eV too high on average. The difference between two contacts or terminations was 0.66 eV off, which ties with the 0.67 eV of predicting none. Compounds and interface energies are unchecked. That comparison came before terminated faces were made to keep their order, and a rerun of most of those cases was no better. The calculated gap is 5.30 eV, against a measured 5.47 (as quoted by Baumann and Nemanich, Journal of Applied Physics 83, 2072, 1998). So these values are this method's, and aren't known to be a real contact's.", "properties": {}}, "notes": ["with one cell, the barrier is that of the arrangement found, and another search could give a different one", "every interface is clean and at 0 K; the search lets the outer 3 to 4 Å of each crystal mix, which for a reactive metal can take up most or all of the contact, as that may be only 11 Å thick", "the search is short and can miss the lowest arrangement, and the barriers have no image lowering or band bending", "the k-mesh is shifted to leave out the zone's centre, so states at a band's very edge aren't sampled; a negative barrier means that the Fermi level lies in the band, and its size is rough", "VASP supplied the band edges' small steps from the k-mesh to the true extrema, and the spin–orbit shift", "each face has one terminating atom for each of its outer atoms, and the search favoured arrangements that keep that layer on it under the contact"], "electron_barrier_eV": 2.64, "hole_barrier_eV": 2.65, "hse06_band_gap_eV": 5.3, "interface_energy_J_per_m2": 0.68, "interface_energy_with_no_reservoir_J_per_m2": 0.68, "values_are": "means over the cells", "cells_without_a_result": 0, "barrier_standard_error_eV": 0.14, "barrier_standard_error_is": "from the 0.14 eV by which such a contact's cells usually scatter", "chemical_potentials_against_the_elements_eV": {"C": 0.0, "Ca": -0.61, "Si": -0.61}, "cells": [{"contact_face": "(010)", "contact_strains_percent": [2.1, -6.6], "area_angstrom2": 50.7, "formula": "C160H16Ca18Si18", "electron_barrier_eV": 2.64, "hole_barrier_eV": 2.65, "interface_energy_J_per_m2": 0.68, "k_mesh": [6, 4, 1], "largest_force_eV_per_angstrom": 0.114, "relaxation_settled": true, "thickest_mixed_layer_angstrom": 0.0, "contact_atoms": 36, "contact_atoms_over_3.6_angstrom_from_the_semiconductors": 36, "structure_from_the_learned_potential": {"lattice_angstrom": [[2.518, 5.035, 0.0], [-7.553, 5.035, 0.0], [0.108, 1.232, 37.621]], "species": ["Ca", "Ca", "Ca", "Si", "Si", "Si", "Si", "Si", "Si", "Ca", "Ca", "Ca", "H", "H", "H", "H", "H", "H", "H", "H", "C", "C", "C", "C", "C", "C", "C", "C", "C", "C", "C", "C", "C", "C", "C", "C", "C", "C", "C", "C", "C", "C", "C", "C", "C", "C", "C", "C", "C", "C", "C", "C", "C", "C", "C", "C", "C", "C", "C", "C", "C", "C", "C", "C", "C", "C", "C", "C", "C", "C", "C", "C", "C", "C", "C", "C", "C", "C", "C", "C", "C", "C", "C", "C", "C", "C", "C", "C", "C", "C", "C", "C", "C", "C", "C", "C", "C", "C", "C", "C", "C", "C", "C", "C", "C", "C", "C", "C", "C", "C", "C", "C", "C", "C", "C", "C", "C", "C", "C", "C", "C", "C", "C", "C", "C", "C", "C", "C", "C", "C", "C", "C", "C", "C", "C", "C", "C", "C", "C", "C", "C", "C", "C", "C", "C", "C", "C", "C", "C", "C", "C", "C", "C", "C", "C", "C", "C", "C", "C", "C", "C", "C", "C", "C", "C", "C", "C", "C", "C", "C", "C", "C", "C", "C", "C", "C", "C", "C", "C", "C", "H", "H", "H", "H", "H", "H", "H", "H", "Ca", "Ca", "Ca", "Si", "Si", "Si", "Si", "Si", "Si", "Ca", "Ca", "Ca", "Ca", "Ca", "Ca", "Si", "Si", "Si", "Si", "Si", "Si", "Ca", "Ca", "Ca"], "cartesian_positions_angstrom": [[-6.604, 6.052, -14.418], [-2.401, 7.727, -14.407], [-0.728, 4.376, -14.403], [-5.345, 8.571, -13.664], [-3.661, 5.211, -13.655], [-1.986, 1.856, -13.645], [-4.51, 6.887, -12.173], [1.373, 5.204, -12.156], [-2.818, 3.542, -12.154], [-5.773, 4.371, -11.406], [0.114, 2.685, -11.387], [-1.555, 6.061, -11.345], [-3.756, 5.053, -8.948], [-6.296, 5.055, -8.942], [-3.764, 2.534, -8.938], [1.27, 5.072, -8.95], [-1.277, 2.508, -8.948], [-3.773, 7.526, -8.948], [-6.262, 7.547, -8.941], [-1.241, 5.01, -8.93], [-1.252, 7.104, -7.942], [1.269, 5.492, -7.94], [-3.76, 5.486, -7.939], [-6.286, 5.491, -7.93], [-1.249, 5.485, -7.934], [-1.247, 2.076, -7.935], [-6.286, 7.106, -7.932], [-3.765, 7.105, -7.936], [-5.024, 5.13, -7.138], [0.014, 5.136, -7.134], [-2.509, 7.46, -7.131], [-2.511, 2.428, -7.133], [-2.505, 5.128, -7.127], [-5.023, 7.463, -7.132], [0.006, 0.092, -7.13], [0.01, 2.432, -7.126], [-5.032, 3.78, -6.319], [-5.029, 8.812, -6.316], [-2.514, 3.777, -6.314], [0.006, 3.785, -6.321], [0.002, 6.298, -6.143], [-2.513, 6.297, -6.141], [-5.032, 6.296, -6.144], [0.004, 1.26, -6.144], [-3.772, 8.814, -5.389], [-3.775, 3.778, -5.387], [1.263, 3.775, -5.39], [-1.251, 3.773, -5.391], [-1.257, 6.296, -5.29], [-3.773, 6.299, -5.29], [-6.29, 6.292, -5.293], [-1.255, 1.257, -5.292], [-3.777, 2.528, -4.45], [-3.775, 7.569, -4.448], [-1.259, 5.026, -4.454], [1.255, 2.524, -4.451], [1.258, 5.023, -4.449], [-6.292, 5.025, -4.45], [-3.777, 5.029, -4.451], [-1.258, 2.526, -4.45], [-5.036, 7.553, -3.561], [-7.553, 5.036, -3.561], [-2.518, 5.036, -3.561], [-2.518, 7.553, -3.561], [-5.036, 5.036, -3.561], [0.0, 2.518, -3.561], [0.0, 5.036, -3.561], [-2.518, 2.518, -3.561], [-5.036, 8.812, -2.67], [0.0, 1.259, -2.67], [-2.518, 6.294, -2.67], [-5.036, 3.777, -2.67], [-5.036, 6.294, -2.67], [0.0, 3.777, -2.67], [0.0, 6.294, -2.67], [-2.518, 3.777, -2.67], [-3.777, 6.294, -1.78], [-3.777, 8.812, -1.78], [-1.259, 3.777, -1.78], [-1.259, 6.294, -1.78], [-3.777, 3.777, -1.78], [-6.294, 6.294, -1.78], [1.259, 3.777, -1.78], [-1.259, 1.259, -1.78], [-3.777, 7.553, -0.89], [-6.294, 5.036, -0.89], [-1.259, 5.036, -0.89], [-3.777, 2.518, -0.89], [-3.777, 5.036, -0.89], [-6.294, 7.553, -0.89], [1.259, 5.036, -0.89], [-1.259, 2.518, -0.89], [-2.518, 5.036, 0.0], [-2.518, 7.553, 0.0], [0.0, 2.518, 0.0], [0.0, 5.036, 0.0], [-2.518, 2.518, 0.0], [-5.036, 5.036, 0.0], [-5.036, 7.553, 0.0], [-7.553, 5.036, 0.0], [-2.518, 6.294, 0.89], [-5.036, 3.777, 0.89], [0.0, 3.777, 0.89], [0.0, 6.294, 0.89], [-2.518, 3.777, 0.89], [-5.036, 6.294, 0.89], [-5.036, 8.812, 0.89], [0.0, 1.259, 0.89], [-1.259, 3.777, 1.78], [-1.259, 6.294, 1.78], [-6.294, 6.294, 1.78], [1.259, 3.777, 1.78], [-1.259, 1.259, 1.78], [-3.777, 3.777, 1.78], [-3.777, 6.294, 1.78], [-3.777, 8.812, 1.78], [-1.259, 5.036, 2.67], [-1.259, 7.553, 2.67], [-6.294, 7.553, 2.67], [1.259, 5.036, 2.67], [-1.259, 2.518, 2.67], [-3.777, 5.036, 2.67], [-3.777, 7.553, 2.67], [-6.294, 5.036, 2.67], [0.0, 2.518, 3.561], [0.0, 5.036, 3.561], [-5.036, 5.036, 3.561], [-5.036, 7.553, 3.561], [-7.553, 5.036, 3.561], [-2.518, 2.518, 3.561], [-2.518, 5.036, 3.561], [-2.518, 7.553, 3.561], [-0.01, 1.243, 4.449], [-0.01, 6.279, 4.447], [-5.044, 3.792, 4.448], [-0.002, 3.79, 4.449], [-2.525, 3.79, 4.447], [-5.045, 8.823, 4.446], [-5.039, 6.282, 4.447], [-2.523, 6.283, 4.45], [-3.786, 8.827, 5.334], [1.254, 3.795, 5.339], [-1.269, 1.242, 5.335], [-3.783, 3.791, 5.334], [-6.3, 6.283, 5.33], [-1.264, 6.281, 5.337], [-1.264, 3.787, 5.331], [-3.783, 6.28, 5.338], [1.254, 2.518, 6.172], [-1.262, 7.555, 6.169], [-3.785, 7.554, 6.171], [-1.268, 2.516, 6.171], [1.252, 5.038, 6.283], [-3.786, 5.036, 6.277], [-6.302, 5.036, 6.271], [-1.266, 5.032, 6.273], [-0.009, 2.516, 7.024], [-2.524, 2.519, 7.025], [-2.522, 7.556, 7.017], [-5.041, 7.552, 7.021], [-2.525, 5.03, 7.2], [-0.01, 5.036, 7.208], [2.514, 5.04, 7.203], [-5.046, 5.041, 7.2], [-2.517, 3.684, 8.011], [-0.014, 3.682, 8.012], [-0.009, 1.351, 8.015], [-5.048, 6.39, 8.01], [-0.012, 6.389, 8.014], [-2.526, 6.388, 8.006], [-5.045, 8.718, 8.01], [-5.044, 3.689, 8.009], [-1.265, 3.323, 8.822], [-3.781, 3.338, 8.814], [-1.271, 6.757, 8.812], [-6.305, 6.747, 8.821], [-1.267, 1.707, 8.817], [-3.782, 8.357, 8.813], [1.247, 3.331, 8.818], [-3.787, 6.738, 8.814], [-6.301, 6.274, 9.819], [1.249, 3.794, 9.816], [-3.761, 3.782, 9.821], [-1.258, 3.75, 9.832], [-1.284, 6.324, 9.825], [-1.256, 1.276, 9.829], [-3.798, 8.795, 9.822], [-3.784, 6.315, 9.823], [1.055, 2.27, 12.296], [-4.818, 3.931, 12.338], [-0.638, 5.618, 12.354], [2.312, 4.789, 13.091], [-3.567, 6.454, 13.099], [-1.897, 3.1, 13.114], [-4.407, 8.14, 14.585], [-1.046, 1.422, 14.596], [-2.728, 4.782, 14.608], [-5.666, 5.623, 15.354], [0.214, 3.937, 15.358], [-1.471, 7.299, 15.37], [-4.398, 8.128, 17.765], [-1.041, 1.414, 17.766], [-2.719, 4.771, 17.77], [0.218, 3.933, 18.533], [-1.461, 7.289, 18.535], [-5.656, 5.611, 18.531], [1.058, 2.253, 20.026], [-0.62, 5.61, 20.03], [-4.816, 3.933, 20.028], [-1.88, 3.093, 20.806], [-3.559, 6.45, 20.804], [2.316, 4.771, 20.8]]}, "structure_relaxed_in_r2scan": {"lattice_angstrom": [[2.518, 5.035, 0.0], [-7.553, 5.035, 0.0], [0.089, 1.257, 38.121]], "species": ["Ca", "Ca", "Ca", "Si", "Si", "Si", "Si", "Si", "Si", "Ca", "Ca", "Ca", "H", "H", "H", "H", "H", "H", "H", "H", "C", "C", "C", "C", "C", "C", "C", "C", "C", "C", "C", "C", "C", "C", "C", "C", "C", "C", "C", "C", "C", "C", "C", "C", "C", "C", "C", "C", "C", "C", "C", "C", "C", "C", "C", "C", "C", "C", "C", "C", "C", "C", "C", "C", "C", "C", "C", "C", "C", "C", "C", "C", "C", "C", "C", "C", "C", "C", "C", "C", "C", "C", "C", "C", "C", "C", "C", "C", "C", "C", "C", "C", "C", "C", "C", "C", "C", "C", "C", "C", "C", "C", "C", "C", "C", "C", "C", "C", "C", "C", "C", "C", "C", "C", "C", "C", "C", "C", "C", "C", "C", "C", "C", "C", "C", "C", "C", "C", "C", "C", "C", "C", "C", "C", "C", "C", "C", "C", "C", "C", "C", "C", "C", "C", "C", "C", "C", "C", "C", "C", "C", "C", "C", "C", "C", "C", "C", "C", "C", "C", "C", "C", "C", "C", "C", "C", "C", "C", "C", "C", "C", "C", "C", "C", "C", "C", "C", "C", "C", "C", "H", "H", "H", "H", "H", "H", "H", "H", "Ca", "Ca", "Ca", "Si", "Si", "Si", "Si", "Si", "Si", "Ca", "Ca", "Ca", "Ca", "Ca", "Ca", "Si", "Si", "Si", "Si", "Si", "Si", "Ca", "Ca", "Ca"], "cartesian_positions_angstrom": [[-6.582, 6.064, -14.767], [-2.382, 7.741, -14.763], [-0.708, 4.386, -14.761], [-5.323, 8.582, -13.938], [-3.639, 5.223, -13.93], [-1.969, 1.868, -13.926], [-4.482, 6.906, -12.445], [1.392, 5.22, -12.442], [-2.804, 3.548, -12.434], [-5.742, 4.389, -11.733], [0.135, 2.701, -11.723], [-1.546, 6.066, -11.694], [-3.771, 5.059, -8.952], [-6.303, 5.058, -8.948], [-3.77, 2.514, -8.947], [1.261, 5.066, -8.957], [-1.274, 2.495, -8.95], [-3.785, 7.518, -8.954], [-6.277, 7.535, -8.948], [-1.258, 5.034, -8.944], [-1.259, 7.107, -7.942], [1.259, 5.482, -7.945], [-3.776, 5.483, -7.942], [-6.294, 5.485, -7.936], [-1.259, 5.484, -7.94], [-1.258, 2.068, -7.939], [-6.294, 7.105, -7.938], [-3.777, 7.104, -7.94], [-5.034, 5.125, -7.132], [0.002, 5.126, -7.133], [-2.518, 7.464, -7.132], [-2.518, 2.426, -7.131], [-2.518, 5.126, -7.132], [-5.035, 7.463, -7.13], [-0.002, 0.091, -7.132], [0.0, 2.429, -7.131], [-5.036, 3.777, -6.32], [-5.035, 8.812, -6.322], [-2.518, 3.776, -6.323], [0.0, 3.778, -6.321], [-0.0, 6.293, -6.142], [-2.517, 6.295, -6.142], [-5.036, 6.294, -6.141], [0.0, 1.259, -6.141], [-3.777, 8.812, -5.393], [-3.776, 3.776, -5.393], [1.26, 3.778, -5.393], [-1.26, 3.776, -5.394], [-1.259, 6.295, -5.293], [-3.776, 6.295, -5.292], [-6.294, 6.294, -5.292], [-1.259, 1.258, -5.292], [-3.777, 2.527, -4.45], [-3.776, 7.563, -4.45], [-1.259, 5.027, -4.452], [1.258, 2.527, -4.451], [1.258, 5.026, -4.45], [-6.294, 5.026, -4.45], [-3.777, 5.027, -4.451], [-1.259, 2.526, -4.45], [-5.036, 7.553, -3.561], [-7.553, 5.036, -3.561], [-2.518, 5.036, -3.561], [-2.518, 7.553, -3.561], [-5.036, 5.036, -3.561], [0.0, 2.518, -3.561], [0.0, 5.036, -3.561], [-2.518, 2.518, -3.561], [-5.036, 8.812, -2.67], [0.0, 1.259, -2.67], [-2.518, 6.294, -2.67], [-5.036, 3.777, -2.67], [-5.036, 6.294, -2.67], [0.0, 3.777, -2.67], [0.0, 6.294, -2.67], [-2.518, 3.777, -2.67], [-3.777, 6.294, -1.78], [-3.777, 8.812, -1.78], [-1.259, 3.777, -1.78], [-1.259, 6.294, -1.78], [-3.777, 3.777, -1.78], [-6.294, 6.294, -1.78], [1.259, 3.777, -1.78], [-1.259, 1.259, -1.78], [-3.777, 7.553, -0.89], [-6.294, 5.036, -0.89], [-1.259, 5.036, -0.89], [-3.777, 2.518, -0.89], [-3.777, 5.036, -0.89], [-6.294, 7.553, -0.89], [1.259, 5.036, -0.89], [-1.259, 2.518, -0.89], [-2.518, 5.036, 0.0], [-2.518, 7.553, 0.0], [0.0, 2.518, 0.0], [0.0, 5.036, 0.0], [-2.518, 2.518, 0.0], [-5.036, 5.036, 0.0], [-5.036, 7.553, 0.0], [-7.553, 5.036, 0.0], [-2.518, 6.294, 0.89], [-5.036, 3.777, 0.89], [0.0, 3.777, 0.89], [0.0, 6.294, 0.89], [-2.518, 3.777, 0.89], [-5.036, 6.294, 0.89], [-5.036, 8.812, 0.89], [0.0, 1.259, 0.89], [-1.259, 3.777, 1.78], [-1.259, 6.294, 1.78], [-6.294, 6.294, 1.78], [1.259, 3.777, 1.78], [-1.259, 1.259, 1.78], [-3.777, 3.777, 1.78], [-3.777, 6.294, 1.78], [-3.777, 8.812, 1.78], [-1.259, 5.036, 2.67], [-1.259, 7.553, 2.67], [-6.294, 7.553, 2.67], [1.259, 5.036, 2.67], [-1.259, 2.518, 2.67], [-3.777, 5.036, 2.67], [-3.777, 7.553, 2.67], [-6.294, 5.036, 2.67], [0.0, 2.518, 3.561], [0.0, 5.036, 3.561], [-5.036, 5.036, 3.561], [-5.036, 7.553, 3.561], [-7.553, 5.036, 3.561], [-2.518, 2.518, 3.561], [-2.518, 5.036, 3.561], [-2.518, 7.553, 3.561], [-0.001, 1.245, 4.451], [-0.001, 6.28, 4.451], [-5.036, 3.79, 4.45], [-0.001, 3.79, 4.452], [-2.519, 3.79, 4.45], [-5.037, 8.825, 4.45], [-5.036, 6.281, 4.451], [-2.518, 6.281, 4.45], [-3.777, 8.827, 5.339], [1.259, 3.791, 5.341], [-1.26, 1.244, 5.34], [-3.777, 3.79, 5.34], [-6.295, 6.28, 5.34], [-1.259, 6.28, 5.34], [-1.261, 3.791, 5.341], [-3.777, 6.28, 5.34], [1.259, 2.518, 6.177], [-1.259, 7.553, 6.176], [-3.777, 7.554, 6.175], [-1.26, 2.517, 6.177], [1.259, 5.036, 6.287], [-3.778, 5.035, 6.284], [-6.295, 5.035, 6.286], [-1.259, 5.036, 6.286], [-0.0, 2.518, 7.027], [-2.519, 2.518, 7.027], [-2.518, 7.554, 7.027], [-5.035, 7.554, 7.027], [-2.519, 5.035, 7.21], [-0.0, 5.034, 7.212], [2.518, 5.034, 7.212], [-5.036, 5.035, 7.211], [-2.517, 3.687, 8.018], [-0.003, 3.686, 8.02], [-0.001, 1.348, 8.018], [-5.036, 6.385, 8.018], [-0.001, 6.384, 8.019], [-2.519, 6.384, 8.018], [-5.036, 8.72, 8.02], [-5.036, 3.687, 8.021], [-1.26, 3.328, 8.829], [-3.776, 3.329, 8.827], [-1.26, 6.745, 8.824], [-6.295, 6.744, 8.826], [-1.259, 1.709, 8.825], [-3.777, 8.363, 8.828], [1.257, 3.331, 8.831], [-3.777, 6.743, 8.827], [-6.295, 6.291, 9.829], [1.265, 3.775, 9.835], [-3.759, 3.76, 9.836], [-1.268, 3.741, 9.843], [-1.271, 6.319, 9.836], [-1.253, 1.285, 9.836], [-3.792, 8.792, 9.838], [-3.773, 6.328, 9.84], [1.062, 2.288, 12.536], [-4.81, 3.958, 12.567], [-0.616, 5.645, 12.577], [2.322, 4.804, 13.271], [-3.552, 6.477, 13.279], [-1.873, 3.127, 13.283], [-4.396, 8.16, 14.765], [-1.031, 1.444, 14.769], [-2.715, 4.802, 14.777], [-5.653, 5.642, 15.598], [0.226, 3.961, 15.6], [-1.456, 7.32, 15.604], [-4.395, 8.16, 17.947], [-1.036, 1.445, 17.948], [-2.716, 4.803, 17.951], [0.222, 3.964, 18.734], [-1.456, 7.32, 18.734], [-5.653, 5.642, 18.733], [1.061, 2.285, 20.22], [-0.618, 5.642, 20.221], [-4.814, 3.963, 20.221], [-1.877, 3.124, 21.005], [-3.554, 6.48, 21.004], [2.32, 4.802, 21.003]]}}], "run_times": ["structure search with the learned potential PET-MAD (212 atoms): 2,007 s on 16 vCPUs (AMD EPYC).", "r²SCAN relaxation in our DFT code (212 atoms): 756 s on 16 vCPUs (Intel Xeon).", "r²SCAN single point in our DFT code (212 atoms): 771 s on 16 vCPUs (Intel Xeon)."]}